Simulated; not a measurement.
{"formula": "C8H6CdClN3O3S", "space_group": "P2_1", "property": "orbital make-up of the electronic states", "method": {"name": "r²SCAN+rVV10, with Löwdin's projections of the states", "program": "our DFT code", "known_error": "In our tests on 61 crystals, our DFT code and VASP agreed within 0.05 eV on a centre and 1 point on a share nine times in ten, but another choice of orbitals often changes a share by 10 to 60% of itself, and typically moves a centre by 0.1 eV, or by 0.3 for an early metal's d and 0.7 for a metal's p."}, "notes": ["Our DFT code projects the states on free atoms' orbitals, made orthogonal by Löwdin's method, and our own script averages over energy, so counts and shares are approximate.", "A shell's centre is the mean energy of the middle 80% of its filled states, over all its element's atoms, and its marks are the means around their 10% and 90% points. Its count includes its share of the bonds, so a formally empty shell has one too.", "In our tests against measurement (in arXiv:1505.05245 and arXiv:2007.11150), r²SCAN put the d states of Zn and Cd 1.6 to 3.2 eV too high.", "Energies are from the valence-band top, and states are counted down to −12 eV, or −17 for Cd 4d. A shell may have gaps between its marks, so its centre is a mean and needn't be a level. Weight in a distant band can pull a mark far out, and the centre too.", "The shares of the highest filled and the lowest empty state are means over any states that are degenerate with them. Those within 0.3 eV can differ, since a flatter band nearby can outweigh that state.", "The rest of the states lies in shells that aren't named, such as most elements' outer s, or in no orbital, as between the atoms. Most metals' empty p shells aren't projected on, so their neighbours' counts and shares take in part of that weight.", "The remaining notes are on the crystal's structure and ground state.", "The gap in r²SCAN+rVV10 is typically 20 to 30% too narrow, by our tests."], "caution": "Some of these results are doubtful; see the notes after them.", "values": {"filled_shells": {"Cd 4d": {"electrons_per_atom": 10.0, "centre_eV": -6.02, "lower_mark_eV": -6.8, "upper_mark_eV": -4.6}, "C 2p": {"electrons_per_atom": 2.8, "centre_eV": -4.57, "lower_mark_eV": -9.7, "upper_mark_eV": -0.6}, "O 2p": {"electrons_per_atom": 4.9, "centre_eV": -2.67, "lower_mark_eV": -6.6, "upper_mark_eV": -0.4}, "N 2p": {"electrons_per_atom": 3.5, "centre_eV": -4.85, "lower_mark_eV": -10.6, "upper_mark_eV": -1.1}, "H 1s": {"electrons_per_atom": 0.7, "centre_eV": -5.88, "lower_mark_eV": -9.8, "upper_mark_eV": -2.9}, "S 3p": {"electrons_per_atom": 1.5, "centre_eV": -6.33, "lower_mark_eV": -10.3, "upper_mark_eV": -3.6}, "Cl 3p": {"electrons_per_atom": 5.7, "centre_eV": -0.94, "lower_mark_eV": -2.7, "upper_mark_eV": -0.3}}, "shares_within_0.3_eV_of_the_valence_band_top_percent": {"O 2p": 36, "C 2p": 31, "Cl 3p": 19, "N 2p": 8, "Cd 4d": 3, "the rest": 3}, "shares_within_0.3_eV_of_the_conduction_band_bottom_percent": {"C 2p": 83, "N 2p": 4, "O 2p": 3, "S 3p": 2, "the rest": 7}, "shares_of_the_highest_filled_state_percent": {"Cl 3p": 33, "C 2p": 23, "N 2p": 20, "O 2p": 8, "Cd 4d": 7, "the rest": 8}, "shares_of_the_lowest_empty_state_percent": {"C 2p": 85, "N 2p": 4, "O 2p": 3, "S 3p": 1, "H 1s": 1, "the rest": 7}}, "structure": {"cell": {"a": 6.55, "b": 7.757, "c": 10.353, "beta": 99.32}, "sites": [["Cd", "2a", 0.0141, 0.0004, 0.4935], ["C", "2a", 0.0299, 0.7918, 0.9763], ["C", "2a", 0.0219, 0.247, 0.903], ["C", "2a", 0.12, 0.2872, 0.1352], ["C", "2a", 0.2216, 0.1964, 0.8919], ["C", "2a", 0.3192, 0.2371, 0.1228], ["C", "2a", 0.3714, 0.1898, 0.0029], ["C", "2a", 0.3964, 0.6041, 0.7204], ["C", "2a", 0.4344, 0.8801, 0.7006], ["O", "2a", 0.1212, 0.6124, 0.3226], ["O", "2a", 0.1305, 0.926, 0.3008], ["O", "2a", 0.3654, 0.7471, 0.1996], ["N", "2a", 0.2447, 0.6598, 0.6324], ["N", "2a", 0.2676, 0.834, 0.6203], ["N", "2a", 0.4815, 0.2391, 0.2333], ["H", "2a", 0.0849, 0.3222, 0.2303], ["H", "2a", 0.1864, 0.8317, 0.97], ["H", "2a", 0.2605, 0.1658, 0.7968], ["H", "2a", 0.4281, 0.4719, 0.7501], ["H", "2a", 0.4983, 1.0087, 0.7141], ["H", "2a", 0.4717, 0.6528, 0.0049], ["S", "2a", 0.1647, 0.7585, 0.2416], ["Cl", "2a", 0.2594, 0.2591, 0.5162]], "relaxed_in": "r²SCAN+rVV10", "starting_structure": "a measured one from the Crystallography Open Database"}, "ground_state": {"method": "r²SCAN+rVV10", "program": "our DFT code", "energy_above_hull_meV_per_atom": 251, "magnetic_order": "none"}, "notes_on_the_results": {"notes": ["What a shell has below the lowest energy that is counted, as in the 2s bands of N, O and F, is left out, so its count can be short. That limit may run through a band here, so the marks and centres of N 2p and S 3p may depend on it."]}, "run_times": {"this_property": ["Our DFT code, r²SCAN+rVV10 single point with density of states (46 atoms, 48 k-points, 378-point k-mesh for the density of states): 2.7 min on 16 vCPUs (AMD EPYC)."]}}